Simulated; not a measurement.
{"formula": "Ba8Ta7O24", "space_group": "P3m1", "property": "electric field gradients and quadrupole couplings", "method": {"name": "r²SCAN", "program": "dft", "known_error": "In our tests on 74 crystals, 83 quadrupole couplings of various elements lay typically 10% from the measured ones, and within 25% four times in five, though small ones can be far off."}, "notes": ["The gradients are for atoms at rest. Vzz is the tensor's principal value of largest size. A coupling is the size of eQVzz/h, for the isotope's tabulated quadrupole moment Q (Stone, IAEA, INDC(NDS)-0833, 2021). A site's number counts its element's sites in the structure's order.", "Spin–orbit coupling is left out, which can move the gradients at and beside Ta. In our tests it moved some heavy elements' by next to nothing, and Bi's in Bi₂Se₃ by over half."], "caution": "Some of these results are doubtful; see the notes after them.", "values": {"sites": {"Ba1": {"Vzz_1e21_V_per_m2": 2.54, "asymmetry": 0.0, "isotope": "137Ba", "quadrupole_coupling_size_MHz": 14.5, "highest_NQR_line_MHz": 7.24}, "Ba2": {"Vzz_1e21_V_per_m2": -3.1, "asymmetry": 0.0, "isotope": "137Ba", "quadrupole_coupling_size_MHz": 17.7, "highest_NQR_line_MHz": 8.85}, "Ba3": {"Vzz_1e21_V_per_m2": -2.01, "asymmetry": 0.0, "isotope": "137Ba", "quadrupole_coupling_size_MHz": 11.4, "highest_NQR_line_MHz": 5.72}, "Ba4": {"Vzz_1e21_V_per_m2": 2.78, "asymmetry": 0.0, "isotope": "137Ba", "quadrupole_coupling_size_MHz": 15.9, "highest_NQR_line_MHz": 7.94}, "Ba5": {"Vzz_1e21_V_per_m2": -3.79, "asymmetry": 0.0, "isotope": "137Ba", "quadrupole_coupling_size_MHz": 21.6, "highest_NQR_line_MHz": 10.8}, "Ba6": {"Vzz_1e21_V_per_m2": -4.01, "asymmetry": 0.0, "isotope": "137Ba", "quadrupole_coupling_size_MHz": 22.9, "highest_NQR_line_MHz": 11.4}, "Ba7": {"Vzz_1e21_V_per_m2": -2.2, "asymmetry": 0.0, "isotope": "137Ba", "quadrupole_coupling_size_MHz": 12.6, "highest_NQR_line_MHz": 6.28}, "Ba8": {"Vzz_1e21_V_per_m2": -2.97, "asymmetry": 0.0, "isotope": "137Ba", "quadrupole_coupling_size_MHz": 16.9, "highest_NQR_line_MHz": 8.47}, "Ta1": {"Vzz_1e21_V_per_m2": 8.65, "asymmetry": 0.0, "isotope": "181Ta", "quadrupole_coupling_size_MHz": 663, "highest_NQR_line_MHz": 142}, "Ta2": {"Vzz_1e21_V_per_m2": 11.0, "asymmetry": 0.0, "isotope": "181Ta", "quadrupole_coupling_size_MHz": 843, "highest_NQR_line_MHz": 181}, "Ta3": {"Vzz_1e21_V_per_m2": 7.14, "asymmetry": 0.0, "isotope": "181Ta", "quadrupole_coupling_size_MHz": 547, "highest_NQR_line_MHz": 117}, "Ta4": {"Vzz_1e21_V_per_m2": 7.65, "asymmetry": 0.0, "isotope": "181Ta", "quadrupole_coupling_size_MHz": 586, "highest_NQR_line_MHz": 126}, "Ta5": {"Vzz_1e21_V_per_m2": 21.3, "asymmetry": 0.0, "isotope": "181Ta", "quadrupole_coupling_size_MHz": 1630, "highest_NQR_line_MHz": 349}, "Ta6": {"Vzz_1e21_V_per_m2": -23.8, "asymmetry": 0.0, "isotope": "181Ta", "quadrupole_coupling_size_MHz": 1822, "highest_NQR_line_MHz": 390}, "Ta7": {"Vzz_1e21_V_per_m2": -21.0, "asymmetry": 0.0, "isotope": "181Ta", "quadrupole_coupling_size_MHz": 1613, "highest_NQR_line_MHz": 346}, "O1": {"Vzz_1e21_V_per_m2": 1.42, "asymmetry": 0.15, "Vzz_axis": "towards a neighbouring Ta", "isotope": "17O", "quadrupole_coupling_size_MHz": 0.878, "highest_NQR_line_MHz": 0.262}, "O2": {"Vzz_1e21_V_per_m2": 2.03, "asymmetry": 0.0, "Vzz_axis": "at 12° to its shortest bond (to Ta)", "isotope": "17O", "quadrupole_coupling_size_MHz": 1.26, "highest_NQR_line_MHz": 0.377}, "O3": {"Vzz_1e21_V_per_m2": -2.66, "asymmetry": 0.22, "Vzz_axis": "towards a neighbouring Ta", "isotope": "17O", "quadrupole_coupling_size_MHz": 1.65, "highest_NQR_line_MHz": 0.489}, "O4": {"Vzz_1e21_V_per_m2": 2.34, "asymmetry": 0.21, "Vzz_axis": "towards a neighbouring Ta", "isotope": "17O", "quadrupole_coupling_size_MHz": 1.45, "highest_NQR_line_MHz": 0.43}, "O5": {"Vzz_1e21_V_per_m2": -0.99, "asymmetry": 0.36, "Vzz_axis": "at 31° to its shortest bond (to Ta)", "isotope": "17O", "quadrupole_coupling_size_MHz": 0.615, "highest_NQR_line_MHz": 0.18}, "O6": {"Vzz_1e21_V_per_m2": -1.58, "asymmetry": 0.6, "Vzz_axis": "at 34° to its shortest bond (to Ta)", "isotope": "17O", "quadrupole_coupling_size_MHz": 0.979, "highest_NQR_line_MHz": 0.277}, "O7": {"Vzz_1e21_V_per_m2": 1.52, "asymmetry": 0.84, "Vzz_axis": "towards a neighbouring Ta", "isotope": "17O", "quadrupole_coupling_size_MHz": 0.939, "highest_NQR_line_MHz": 0.255}, "O8": {"Vzz_1e21_V_per_m2": 2.27, "asymmetry": 0.7, "Vzz_axis": "towards a neighbouring Ta", "isotope": "17O", "quadrupole_coupling_size_MHz": 1.41, "highest_NQR_line_MHz": 0.391}}}, "structure": {"cell": {"a": 5.851, "c": 19.003}, "sites": [["Ba", "1a", 0, 0, 0], ["Ba", "1a", 0, 0, 0.2207], ["Ba", "1a", 0, 0, 0.6012], ["Ba", "1b", "1/3", "2/3", 0.0951], ["Ba", "1b", "1/3", "2/3", 0.4864], ["Ba", "1b", "1/3", "2/3", 0.717], ["Ba", "1c", "2/3", "1/3", 0.3503], ["Ba", "1c", "2/3", "1/3", 0.8647], ["Ta", "1a", 0, 0, 0.4133], ["Ta", "1a", 0, 0, 0.7899], ["Ta", "1b", "1/3", "2/3", 0.2904], ["Ta", "1b", "1/3", "2/3", 0.9154], ["Ta", "1c", "2/3", "1/3", 0.1584], ["Ta", "1c", "2/3", "1/3", 0.5327], ["Ta", "1c", "2/3", "1/3", 0.6669], ["O", "3d", 0.1649, 0.8351, 0.8412], ["O", "3d", 0.1679, 0.8321, 0.3542], ["O", "3d", 0.4895, 0.5105, 0.9658], ["O", "3d", 0.4975, 0.5025, 0.2341], ["O", "3d", 0.5053, 0.4947, 0.6002], ["O", "3d", 0.8294, 0.1706, 0.1134], ["O", "3d", 0.8363, 0.1637, 0.4742], ["O", "3d", 0.8375, 0.1625, 0.7228]], "relaxed_in": "r²SCAN", "starting_structure": "a calculated one from the Materials Project"}, "ground_state": {"method": "r²SCAN", "program": "dft", "energy_above_hull_meV_per_atom": 46, "magnetic_order": "none"}, "notes_on_the_results": {"notes": ["By Löwdin's projections, O3's p orbital along the axis of Vzz holds 1.64 electrons, and the two across it 1.62 each on average; O4's p orbital along the axis of Vzz holds 1.63 electrons, and the two across it 1.68 each on average; O8's p orbital along the axis of Vzz holds 1.63 electrons, and the two across it 1.68 each on average. These counts move charge from anions to cations, so they compare only between sites with like neighbours, and to about 0.03 electron. In our tests an imbalance of under 0.2 electron followed the gradient poorly.", "At Ba1, Ba2, Ba3, Ba4, Ba5, Ba6, Ba7, Ba8, Ta1, Ta2, Ta3, Ta4, Ta5, Ta6 and Ta7, a coarser mesh of k-points may change the gradient by up to a quarter, or by 0.04 × 10²¹ V/m² where it is small.", "Where the asymmetry is near 1, Vzz's sign and axis say little.", "The remaining notes are on the crystal's structure and ground state.", "The ground state's Fermi level lies about 1.2 eV above a gap of about 2.2 eV, with 3 electrons between them for every 39 atoms."]}, "run_times": {"this_property": ["r²SCAN single point with electric field gradients, 2 runs (39 atoms): 28 s (144 k-points) and 44 s (225 k-points) on 16 vCPUs (AMD EPYC).", "r²SCAN single point (39 atoms, 225 k-points): 68 s on 16 vCPUs (AMD EPYC).", "Together these used 37 vCPU-minutes."]}}